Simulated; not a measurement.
{"fragment": "Al(CH3O)I", "formula": "AlCH3OI", "face": "Al₃Ta(110)", "about": "Part of a network of reactions for the thermal atomic layer deposition of Al3Ta on itself. The slab was cut from the crystal at rev-vdW-DF2's lattice (a = 3.846, c = 8.550 Å), and is 8.1 Å thick, with its lowest 57% of atoms held and Al outermost. In rev-vdW-DF2 it had the lowest surface energy of 23 endings of 9 low-index faces that aren't polar, each in its smallest cell, at chemical potentials midway between those of the film's equilibria with its two neighbouring solids. In rev-vdW-DF2's tests of this slab with Cl, CO and an adatom, a finer k-mesh than the energies' moved an energy of adsorption by up to 0.01 eV (0.7%), a wider cell (where the site was the same) by 0.01 eV (0.6%), and more held layers by 0.04 eV (2.3%), where the percentages are of those energies' mean size.", "method": "Plane-wave PAW DFT. rev-vdW-DF2 made the structures and vibrations, from starts that learned potentials proposed, and r²SCAN+rVV10, optB88-vdW and RPBE are single points on those structures. optB88-vdW is close kin to rev-vdW-DF2, so their agreement shows little, and RPBE has no dispersion, so it binds large fragments too weakly. A star marks what is adsorbed. Each fragment is alone in its cell on a clean face, where a film that grows is crowded and rough. Energies are electronic, with no zero-point energy unless they say so. The slab is Al66Ta18, with its lowest 48 atoms held, in a cell of 1.40 nm² by 25 Å, with a dipole correction. Its k-mesh is 2×2 shifted for structures and 3×3 for energies, which are extrapolated from a Gaussian smearing of 0.2 eV. Each energy had a search for lower electronic states. rev-vdW-DF2's also tested for a magnet, and the other methods have spin only where it found one. Free molecules and solids were relaxed in rev-vdW-DF2 too, in cells and meshes of their own, and each method has one cutoff for them and the slab. Atoms count as bonded within 1.22 times the sum of their covalent radii plus 0.1 Å, and hollows of different stacking aren't told apart. Wavenumbers are with the slab held still, so by the reduced mass the stretch of a bond to one of its atoms is too low, by up to about half where that atom is much the lighter.", "search": "The learned potential PET-MAD relaxed 112 starts, which were made by docking it at random sites. It then tried 64 changes to the lowest. Another learned potential relaxed 144 more starts. DFT relaxed 5 of the proposed structures.", "known_errors": ["Against 9 binding energies of H, O and small molecules on Ru, Rh and Ir, derived from measurements, the mean absolute error was 0.33 eV (29% of the mean size) in rev-vdW-DF2, 0.49 (43%) in r²SCAN+rVV10, 0.33 (29%) in optB88-vdW and 0.29 (25%) in RPBE. In rev-vdW-DF2, all of them were too strong. RPBE's error is mostly that of NH₃ and two alkanes, which it binds too weakly or not at all. In rev-vdW-DF2, 7 differences between them of over 0.2 eV (0.61 on average) were 25% off, and 100% had the right sign. So rev-vdW-DF2 missed our pass mark (0.2 eV and 25%, with differences under 50% off and 85% right in sign). Trends between faces are barely tested. No measured case had a halogen, a precursor or a large ligand, or was on Mo or a compound.", "In all 26 whole reactions that were checked against tabulated enthalpies (of metal halides, carbonyls and RuO₄), all four methods put the way from the gaseous precursor to the film too far uphill, by a mean 1.6 to 1.9 eV a molecule (47% to 57% of the mean size). Their spread doesn't show this error, and how it's shared among the steps is unknown.", "A random 75 early fragments were searched again, about three times as hard and from another seed. In rev-vdW-DF2 that found a state over 0.1 eV lower (3% of a mean formation energy) in 6 of them, by at most 0.8 eV. The larger ones among them had had about 50 to 65 starts on PET-MAD, where later ones have 112."], "first_starts_that_became_something_else_on_PET-MAD": {"Al(CH3O)* + I*": 6, "AlI* + CH3O*": 1}, "formation_energy_eV": {"reaction": "Al(solid) + CH4(g) + H2O(g) + HI(g) → Al(CH3O)I* + 2 H2(g)", "rev-vdW-DF2": -2.26, "r²SCAN+rVV10": -2.33, "optB88-vdW": -2.49, "RPBE": -1.31, "range": "1.18 eV, 56% of their mean size (0.23 eV without RPBE)", "signs": "agree"}, "in_rev-vdW-DF2": {"bonded": "Al to 4 Al and 1 Ta; O to 1 Al", "bonds_to_the_slab_Å": {"Al1–Ta(s)": [2.62], "Al1–Al(s)": [2.78, 2.94, 2.95, 3.06], "O6–Al(s)": [1.93]}, "own_bonds_Å": {"C2–H3": 1.1, "C2–H4": 1.1, "C2–H5": 1.1, "Al1–O6": 1.83, "C2–O6": 1.44, "Al1–I7": 2.54}, "bader_charge_e": -0.4, "bader_charges_e": {"Al1": 1.25, "C2": 0.46, "H3": 0.02, "H4": 0.04, "H5": 0.03, "O6": -1.47, "I7": -0.72}, "work_function_eV": {"clean": 4.01, "with_it": 3.89}, "d_band_centre_of_the_bonded_atoms_when_clean_eV": 0.47, "largest_move_of_a_slab_atom_Å": 0.15, "structure_Å": "Al1 0.00 0.00 1.38; C2 1.74 1.77 3.11; H3 2.77 1.39 3.07; H4 1.21 1.32 3.96; H5 1.75 2.86 3.21; O6 1.04 1.42 1.90; I7 -1.04 -1.06 3.44; Ta(s) -0.12 -0.10 -1.24; Al(s) 1.28 -2.28 0.00; Al(s) -1.53 2.06 -0.07; Al(s) -1.50 -2.28 -0.01; Al(s) 1.32 2.09 0.11"}, "run_times": ["a search for a fragment's poses with the learned potential PET-MAD (91 atoms): 459 s on 16 vCPUs (AMD EPYC).", "relaxations with a learned potential, and not DFT (91 atoms): 19 s on one shared H100.", "rev-vdW-DF2 relaxation of a slab, 6 runs (84 to 91 atoms): 35 to 1,323 s each on 16 vCPUs (AMD EPYC, Intel Xeon).", "rev-vdW-DF2 single point on a slab, with a search for lower electronic states, 3 runs (84 to 91 atoms): 18 to 297 s each on 16 vCPUs (AMD EPYC, Intel Xeon).", "r²SCAN+rVV10 single point on a slab, with a search for lower electronic states, 2 runs (84 to 91 atoms): 126 to 509 s each on 16 vCPUs (AMD EPYC, Intel Xeon).", "optB88-vdW single point on a slab, with a search for lower electronic states, 2 runs (84 to 91 atoms): 29 to 70 s each on 16 vCPUs (AMD EPYC, Intel Xeon).", "RPBE single point on a slab, with a search for lower electronic states, 2 runs (84 to 91 atoms): 28 to 43 s each on 16 vCPUs (AMD EPYC).", "rev-vdW-DF2 force constants of an adsorbate by finite differences in the DFT code, 2 runs (91 atoms): 736 to 1,208 s each on 16 vCPUs (Intel Xeon)."]}